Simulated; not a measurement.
{"formula": "SrLa2TeO7", "space_group": "P2_1/c", "property": "spin–orbit splittings at the band edges", "method": {"name": "r²SCAN with spin–orbit coupling", "program": "dft", "known_error": "In our tests on 11 semiconductors with no atom heavier than tellurium, r²SCAN's split-off energies were typically 5% under the measured ones (in Carrier and Wei, arXiv:cond-mat/0403409), while its gaps are usually too narrow, and its spin splittings have had only one test against measurement (Sakano et al., arXiv:1205.3005)."}, "notes": ["The bands, and so the gap, were made self-consistent with spin–orbit coupling, with no atom moved.", "The crystal has an inversion, which with time reversal keeps every level twofold, so no band's spins are split.", "Coordinates of k are in the reciprocal axes of the conventional cell.", "The remaining notes are on the crystal's structure and ground state.", "The gap in r²SCAN is typically 20 to 30% too narrow, by our tests."], "values": {"r²SCAN_gap_without_the_coupling_eV": 3.76, "r²SCAN_gap_with_the_coupling_eV": 3.76, "valence_top_at": "near k = (0.5, 0.17, 0)", "conduction_bottom_at": "Γ", "valence_spin_splitting_meV": 0, "valence_spin_splitting_coefficient_α_eV_Å": 0, "conduction_spin_splitting_meV": 0, "conduction_spin_splitting_coefficient_α_eV_Å": 0}, "structure": {"cell": {"a": 8.896, "b": 5.767, "c": 12.8, "beta": 105.25}, "sites": [["Sr", "4e", 0.0079, 0.0266, 0.3626], ["La", "4e", 0.298, 0.5191, 0.4203], ["La", "4e", 0.4319, 0.0084, 0.6303], ["Te", "4e", 0.2131, 0.0395, 0.1655], ["O", "4e", 0.002, 0.5387, 0.337], ["O", "4e", 0.1819, 0.2529, 0.5397], ["O", "4e", 0.1969, 0.7338, 0.5753], ["O", "4e", 0.2403, 0.1735, 0.7475], ["O", "4e", 0.2587, 0.6327, 0.8003], ["O", "4e", 0.435, 0.0455, 0.1778], ["O", "4e", 0.4929, 0.24, 0.4907]], "relaxed_in": "r²SCAN", "starting_structure": "a guess, made by putting other elements into another crystal's structure, and relaxing or resizing it with learned potentials"}, "ground_state": {"method": "r²SCAN", "program": "dft", "energy_above_hull_meV_per_atom": 0, "magnetic_order": "none"}, "notes_on_the_results": {"notes": ["Without the coupling, neither edge is a threefold level that lies clear of the other bands, so no split-off energy is given."]}, "run_times": {"this_property": ["r²SCAN+SOC single point with band energies (44 atoms, 18 k-points, with a search for the band edges over many further k-points): 91 s on 16 vCPUs (AMD EPYC)."]}}